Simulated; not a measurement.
{"title": "On bare monoclinic HfO₂(-111), GeCl₄ converts the oxide: one Hf atom leaves with Cl ligands, and the rest of the reagent stays", "sort": "conversion", "process": "A model of a step in thermal atomic layer etching. Materials and reagents are varied systematically, so this pair needn't be a known or workable etch.", "surface": "bare monoclinic HfO₂(-111). The reacting atom is one of the top Hf atoms, chosen for its low coordination. It starts with 6 O as neighbours.", "notation": "Each energy is that of its equation's right side less the left, so it's negative where energy is released. What isn't in square brackets is a gas.", "series": [{"series": "On oxides, GeCl₄ converts the oxide: a metal atom leaves with Cl ligands, and the rest of the reagent stays", "what_changes": "the surface", "here": "bare monoclinic HfO₂(-111)"}, {"series": "On bare monoclinic HfO₂(-111), a reagent converts the oxide: one Hf atom leaves with Cl ligands, and the rest of the reagent stays", "what_changes": "the reagent", "here": "GeCl₄"}, {"series": "On bare monoclinic HfO₂(-111), MCl₄ converts the oxide: one Hf atom leaves with Cl ligands, and the rest of the reagent stays", "what_changes": "the central atom M", "here": "Ge"}], "method": {"slab": "The slab was cut from the bulk crystal, with 3 trilayers, of which the lowest is held. Its back is bare and relaxed. For this record DFT relaxed all but the 36 held atoms of the slab's 108 (Hf₃₆O₇₂), in a periodic cell of 11.87 by 12.09 Å at 114° (1.31 nm²) that is 27.5 Å high.", "dft": "Plane-wave PAW DFT in our DFT code, with a cutoff of 570 eV (around which the plane waves fade out), the Γ point alone, Gaussian smearing of 0.02 eV and a dipole correction. Each gas is one molecule in a box, at the same cutoff. Structures were converged on r²SCAN+rVV10's own forces, to 0.03 eV/Å unless a doubt says otherwise, by our optimiser, in which a learned potential only chooses the next point. Each energy is then a single point with a search for lower electronic states, magnetic ones included. The values in HSE06-D3(BJ), rev-vdW-DF2, RPBE and ωB97M-V are such single points on r²SCAN+rVV10's structures, and not those methods' own minima or saddles. RPBE has no dispersion term, so can put a state that dispersion binds, as it does a large adsorbed molecule, far too high.", "search": "Each changed surface was searched with the potential PET-MAD-S 1.6, learned from r²SCAN without spin, with D3(BJ) added, in 432 relaxations from random starts, short hot dynamics, ligands placed anew and hops of anions. Only forms in which every ligand is whole and bonded to some metal atom or the new centre, and no other metal atom has moved by over 1.6 Å, were counted. Those counts include a deeper search, from new starts and with more moves of anions, for the surface with 1 Ge in place of its Hf atom. Molecules' shapes and spins were searched with the learned potential OrbMol-v2. DFT relaxed the lowest one or few of each, and its own lowest is given. A lower form may exist."}, "known_errors": ["This sort of step hasn't been checked against measurements on surfaces.", "A search with twice the effort and another seed led DFT to a form of one of the changed surfaces over 0.1 eV lower in 11 of 46 repeated cases (by up to 1.33 eV). Those repeats were made without any deeper search. On halides, slabs with 1.5 to 2.1 times the atoms changed 12 cases' energies by 0.076 eV on average (2.1% of their mean size), and by at most 0.22. VASP, on the same structures and where it found the same total moments, changed 26 cases' energies by 0.035 eV on average (1.3% of their mean size), and by at most 0.18. A finer k-mesh changed 24 cases' energies by 0.007 eV on average (0.2% of their mean size), and by at most 0.08.", "With two or more ligands on the atom, one search alone can miss a far lower form. ", "Molecules and crystals passed our check of the changes between like cases, against measured or tabulated enthalpies, which include the vibrations that these energies lack. r²SCAN+rVV10's mean errors, with their shares of the enthalpies' mean size, were 0.17 eV (5%) for 19 sublimations of halides, 0.10 eV (9%) for 13 gaseous dimers and adducts, 0.31 eV (33%) for 9 gas reactions that each exchange two to four F for Cl (half of it from InF₃ alone) and 0.33 eV (35%) for 4 reactions that form gaseous acetylacetonates. In the first two groups its values mostly lie above the enthalpies. On r²SCAN+rVV10's structures the four shares were 4, 8, 50 and 52% in HSE06-D3(BJ); 11, 10, 39 and 46% in rev-vdW-DF2; 43, 42, 41 and 53% in RPBE; 4, 5, 35 and 24% in ωB97M-V.", "Energies are electronic ones, extrapolated to no smearing, with no zero-point, thermal or entropy terms and no spin–orbit coupling. They hold for this slab and coverage, and the slab's size wasn't varied for this case.", "These are differences between minima. No barrier was calculated, nor any decomposition of the ligands, and each gas is the one written molecule, though some would condense or form larger ones.", "A conversion counts from the free reagent and the bare surface, so it includes the binding of all that stays. The merely adsorbed reagent may lie far lower, so a negative value doesn't show that the oxide is etched."], "values": [{"quantity": "energy of the conversion", "definition": "[the starting surface] + GeCl₄ → [the surface with 1 Ge in place of its Hf atom] + HfCl₄", "eV": {"r²SCAN+rVV10": 2.46, "HSE06-D3(BJ)": 2.58, "rev-vdW-DF2": 2.34, "RPBE": 1.94, "ωB97M-V": 2.61}, "agreement": "The 4 methods with dispersion agree on the sign, and span 0.27 eV, or 11% of r²SCAN+rVV10's value. RPBE, without dispersion, has the same sign as r²SCAN+rVV10."}], "states": {"about": "All of these are r²SCAN+rVV10's, unless a key names another method. An atom's number is its place in the cell, and a bonded neighbour is any atom within about 1.3 times the sum of the covalent radii. A slab's gap and edges are those of the whole thin slab at its k-points, surface states and underside included, so they aren't the material's own. Where a molecule has no bound empty level, its LUMO is a state of its box. The dipole is the whole cell's, and is positive where its positive end is on top. Numbers differ from state to state. Positions are those of the reacting atom, its ligands and their bonded neighbours, or of the atoms around a vacancy, with the vacuum along +z.", "each": [{"state": "the starting surface", "formula": "Hf₃₆O₇₂", "bonded_neighbours_Å": {"Hf99": "O106 1.97, O75 1.99, O96 2.11, O78 2.24, O102 2.26, O105 2.26"}, "bonds_that_tie_it_to_the_surface_Å": {"Hf99": [1.97, 1.99, 2.11, 2.24, 2.26, 2.26]}, "bader_charges_e": {"Hf99": 2.69}, "gap_eV": {"r²SCAN+rVV10": 4.56, "HSE06-D3(BJ)": 5.67}, "band_edges_from_the_vacuum_eV": {"r²SCAN+rVV10": {"highest_filled": -6.86, "lowest_empty": -2.3}, "HSE06-D3(BJ)": {"highest_filled": -7.54, "lowest_empty": -1.87}}, "dipole_e_Å": 0.0, "positions_Å": "O75 -0.26 2.71 12.28; O78 -3.05 3.57 12.62; O96 0.09 5.15 13.83; Hf99 -1.19 3.47 13.87; O102 -2.40 1.60 14.22; O105 -2.34 5.36 14.33; O106 0.33 2.60 14.77"}, {"state": "GeCl₄", "formula": "GeCl₄", "bonded_neighbours_Å": {"Ge1": "Cl5 2.11, Cl3 2.11, Cl4 2.11, Cl2 2.11"}, "bader_charges_e": {"Ge1": 1.98, "Cl5": -0.49}}, {"state": "the surface with 1 Ge in place of its Hf atom", "formula": "Hf₃₅GeO₇₂", "other_starts_relaxed_by_dft_lie_higher_by_eV": [0.05, 0.16, 0.28], "bonded_neighbours_Å": {"Ge108": "O105 1.77, O75 1.79, O96 1.79, O78 1.84"}, "bonds_that_tie_it_to_the_surface_Å": {"Ge108": [1.77, 1.79, 1.79, 1.84]}, "bader_charges_e": {"Ge108": 2.44}, "gap_eV": {"r²SCAN+rVV10": 4.11, "HSE06-D3(BJ)": 5.26}, "band_edges_from_the_vacuum_eV": {"r²SCAN+rVV10": {"highest_filled": -7.12, "lowest_empty": -3.01}, "HSE06-D3(BJ)": {"highest_filled": -7.84, "lowest_empty": -2.59}}, "dipole_e_Å": -0.25, "positions_Å": "O75 -0.19 2.71 12.19; O78 -2.71 3.56 12.96; O96 -0.10 5.11 13.60; O105 0.12 2.67 14.63; Ge108 -0.97 3.55 13.56"}, {"state": "HfCl₄", "formula": "HfCl₄", "bonded_neighbours_Å": {"Hf1": "Cl5 2.30, Cl4 2.30, Cl2 2.30, Cl3 2.30"}, "bader_charges_e": {"Hf1": 2.39, "Cl2": -0.6, "Cl3": -0.6, "Cl4": -0.6, "Cl5": -0.6}, "homo_lumo_gap_eV": {"r²SCAN+rVV10": 5.88, "HSE06-D3(BJ)": 6.82}, "positions_Å": "Hf1 7.74 7.34 7.63; Cl2 6.15 6.39 6.27; Cl3 7.35 9.60 7.80; Cl4 7.63 6.39 9.72; Cl5 9.83 6.98 6.74"}]}, "run_times": ["r²SCAN+rVV10 relaxation in our DFT code, with the learned potential PET-MAD choosing the steps, 5 runs (108 atoms): 40 to 295 s each on 16 vCPUs (AMD EPYC, Intel Xeon).", "r²SCAN+rVV10 single point in our DFT code, with a search for lower electronic states, 5 runs (108 atoms): 88 to 336 s each on 16 vCPUs (AMD EPYC, Intel Xeon, Intel Xeon Platinum 8259CL).", "search for low forms with the learned potential PET-MAD and D3(BJ), 3 runs (108 to 111 atoms): 1,664 to 3,490 s each on 16 vCPUs (AMD EPYC, Intel Xeon).", "search for low forms with the learned potential PET-MAD and D3(BJ), 2 runs (108 to 111 atoms): 1,807 to 2,414 s each on 32 vCPUs (AMD EPYC).", "rev-vdW-DF2 single point in our DFT code, with a search for lower electronic states, 2 runs (108 atoms): 42 to 124 s each on 16 vCPUs (AMD EPYC, Intel Xeon).", "RPBE single point in our DFT code, with a search for lower electronic states, 2 runs (108 atoms): 43 to 75 s each on 16 vCPUs (AMD EPYC, AMD EPYC 9755).", "HSE06-D3(BJ) single point in our DFT code, with a search for lower electronic states (108 atoms): 19 s on one H200.", "ωB97M-V single point in our DFT code, with a search for lower electronic states (108 atoms): 45 s on one H200.", "search for a molecule's low forms with the learned potential OrbMol-v2, 2 runs (5 atoms): 9 s each on 8 vCPUs (AMD EPYC, Intel Xeon).", "r²SCAN+rVV10 relaxation of a molecule in our DFT code, with the learned potential OrbMol-v2 choosing the steps, 2 runs (5 atoms): 15 to 17 s each on 16 vCPUs (AMD EPYC).", "r²SCAN+rVV10 single point of a molecule in our DFT code, with a search for lower electronic states, 2 runs (5 atoms): 31 to 41 s each on 8 vCPUs (AMD EPYC).", "rev-vdW-DF2 single point of a molecule in our DFT code, with a search for lower electronic states, 2 runs (5 atoms): 21 to 23 s each on 8 vCPUs (AMD EPYC).", "RPBE single point of a molecule in our DFT code, with a search for lower electronic states, 2 runs (5 atoms): 11 to 12 s each on 8 vCPUs (AMD EPYC).", "HSE06-D3(BJ) single point of a molecule in our DFT code, with a search for lower electronic states (5 atoms): 8 s on one H200.", "ωB97M-V single point of a molecule in our DFT code, with a search for lower electronic states, 2 runs (5 atoms): 16 to 21 s each on one H200.", "HSE06-D3(BJ) single point in our DFT code, with a search for lower electronic states (108 atoms): 20 s on one H100.", "ωB97M-V single point in our DFT code, with a search for lower electronic states (108 atoms): 54 s on one H100.", "HSE06-D3(BJ) single point of a molecule in our DFT code, with a search for lower electronic states (5 atoms): 12 s on one H100."]}